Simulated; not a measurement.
{"molecule": "SnCl(NMe2)2", "what": "The cross section and rate for the ionisation of chlorobis(dimethylamido)tin by electrons, with its polarisability, in the gas", "formula": "C4H12ClN2Sn", "ligands": {"NMe2": "dimethylamido"}, "about": "Each species is calculated as one molecule in vacuum, in its lowest form found. Molecules are chosen to fill series, and some have never been made.", "series": ["The ions of MCl(NMe2)2, in the gas", "The ions of Sn(NMe2)2X, in the gas", "The ions of SnClX2, in the gas", "The ions of SnClₙ(NMe2)2, in the gas", "The ions of SnCl₃₋ₙ(NMe2)ₙ, in the gas", "The ions of SnCl(NMe2)ₙ, in the gas"], "method": {"structure": "The lowest form found of the neutral, a doublet, from starts that the learned potential OrbMol-v2 proposed. It was relaxed in ωB97X-D3(BJ), in PySCF.", "cross_section": "The binary-encounter-Bethe (BEB) model of Kim and Rudd (Phys. Rev. A 50, 3954), a formula with no fitted constant, on the binding and kinetic energies of Hartree–Fock orbitals from PySCF 2.15.1. Those are in def2-TZVP. The level with the largest share (80%) of the orbital that ωB97X-D3(BJ)'s ion lacks is moved to ωB97M-V's vertical ionisation energy, as is any that lies above that, and the others keep Hartree–Fock's energies, which are often too deep. The rates depend strongly on those levels, so they're rougher than the peak. It's the total over all the ions that a collision gives, but leaves out excitation followed by autoionisation. Orbitals of like energies are listed together. Atoms beyond Ne have that basis uncontracted, and SBKJC core potentials, after Huo and Kim (Chem. Phys. Lett. 319, 576). Ionisation from those cores is left out.", "on_G₀W₀'s_levels": "The same sum, on ωB97X-D3(BJ)'s orbitals in that basis, with their binding energies from PySCF's G₀W₀ (density-fitted, by analytic continuation), and with no level moved. Each estimates a band of the photoelectron spectrum, without spin–orbit coupling, though beyond about 20 eV a real band often breaks up into satellites. Levels that DFT puts deeper than 40 eV only keep DFT's energies, and are marked so. A level's make-up is Löwdin's, in the free atoms' orbitals. Each spin has levels of its own, which only roughly stand for the ion's multiplets.", "dipole_and_polarisability": "ωB97M-V without its VV10 term, in PySCF, with all electrons in x2c-TZVPPall and diffuse functions. The polarisability is the electronic part alone, from the dipole in small static fields."}, "checks_against_measurements": ["On 13 measured peak cross sections of main-group molecules (etchants, CO2 and halides of Si, Ga, Ge and Sn), BEB on Hartree–Fock's levels is off by a mean of 1.54 Å² (20.6%), and it misses the limits that were set beforehand (20% in values, 50% in their differences, and 85% of those with the right sign). Its mean signed error is -9.8%, and its largest is 3.71 Å². Its differences between related molecules are 38% off, and 10 of the 11 that are clearly not zero have the right sign. On those 13, BEB on G₀W₀'s levels is off by 22.7%, and misses the limits too. On 7 more (alcohols, oxides of nitrogen and C2H2), which are too few to judge, the two are off by 12.5% and 20.6%, or 16.1% and 19.5% with a rough value for SiMe4.", "The rates, and the cross sections away from the peak, aren't checked.", "On 240 measured photoelectron bands up to 20 eV, of 50 small closed-shell molecules with no metal (matched in order), G₀W₀ is off by a mean of 0.24 eV (1.6%) and at most 1.0 eV, which passes the limit of 3% that was set beforehand. On 58 measured first bands of closed shells, many with heavy atoms, G₀W₀ is off by a mean of 0.15 eV (1.3%) and at most 0.5 eV, which passes the limit of 3% that was set beforehand. Radicals' aren't checked.", "On 16 measured polarisabilities (of hydrides, halides, three metallocenes and OsO4), ωB97M-V is off by a mean of 0.31 Å³ (3.6%), which passes the limit of 6% that was set beforehand, as do its trends. It had no case like this one, so this counts as unchecked."], "doubts": ["Some of these results are doubtful; see the notes after them."], "vertical_ionisation_energy_eV": {"ωB97M-V": 7.41, "PBE0-D3(BJ)": 7.19, "r²SCAN-D4": 7.09, "B2GP-PLYP-D3(BJ)": 7.44}, "Hartree–Fock_orbitals_[binding_eV,kinetic_eV,electrons]": [[8.6, 36.3, 1], [8.8, 29.2, 1, "moved to the ionisation energy"], [9.5, 33.6, 1], [10.2, 40.6, 1], [10.9, 34.3, 1], [11.7, 30.3, 1], [12.0, 23.6, 3], [12.3, 31.8, 1], [12.6, 28.4, 1], [12.6, 35.7, 1], [13.0, 29.5, 1], [14.1, 33.3, 4], [14.8, 26.7, 5], [15.2, 22.5, 1], [16.3, 33.8, 3], [16.6, 33.5, 1], [16.8, 26.6, 3], [17.1, 26.8, 2], [17.4, 27.9, 1], [18.2, 25.5, 1], [18.6, 26.0, 1], [22.6, 38.0, 3], [23.1, 36.6, 1], [25.9, 36.9, 4], [28.5, 14.3, 2], [32.1, 45.9, 3], [32.9, 47.4, 1], [306.2, 436.0, 8], [423.3, 602.0, 4]], "BEB_cross_section_Å²": {"8 eV": 0.0843, "10 eV": 0.536, "12 eV": 1.29, "15 eV": 3.41, "20 eV": 8.21, "30 eV": 15.3, "50 eV": 21.0, "70 eV": 22.2, "100 eV": 21.4, "200 eV": 16.8, "500 eV": 9.76, "1000 eV": 5.89}, "its_peak": {"eV": 72, "Å²": 22.2}, "BEB_rate_coefficient_for_Maxwellian_electrons_m³_per_s": {"kT = 2 eV": {"value": 8.1e-16, "with_the_methods'_highest_and_lowest_ionisation_energies": [8e-16, 9e-16]}, "kT = 3 eV": {"value": 5.3e-15, "with_the_methods'_highest_and_lowest_ionisation_energies": [5.3e-15, 5.6e-15]}, "kT = 5 eV": {"value": 3.1e-14, "with_the_methods'_highest_and_lowest_ionisation_energies": [3.1e-14, 3.2e-14]}, "kT = 10 eV": {"value": 1.6e-13, "with_the_methods'_highest_and_lowest_ionisation_energies": [1.6e-13, 1.6e-13]}}, "on_G₀W₀'s_levels": {"G₀W₀_levels_[binding_eV,kinetic_eV,electrons,make-up]": [[7.8, 33.4, 1, "44% N 2p"], [8.0, 40.3, 1, "69% N 2p"], [8.8, 43.0, 1, "70% N 2p"], [8.9, 32.8, 1, "47% N 2p"], [9.7, 31.9, 1, "38% N 2p"], [10.9, 29.2, 1, "71% Cl 3p"], [11.0, 26.1, 1, "85% Cl 3p"], [11.2, 23.1, 2, "84% Cl 3p"], [11.5, 34.7, 2, "34% N 2p"], [11.7, 29.1, 1, "47% Cl 3p, 20% N 2p"], [12.0, 29.5, 1, "45% Cl 3p, 20% N 2p"], [13.2, 33.6, 4, "52% C 2p, 33% H 1s"], [13.9, 28.0, 4, "59% C 2p, 38% H 1s"], [14.1, 23.8, 2, "32% C 2p, 22% Cl 3p"], [15.2, 34.2, 4, "48% C 2p, 27% N 2p"], [15.5, 27.3, 4, "51% C 2p, 25% H 1s"], [15.9, 27.5, 2, "46% C 2p, 24% N 2p"], [16.7, 26.1, 1, "31% C 2p, 28% N 2p"], [17.0, 26.1, 1, "29% N 2p, 28% C 2p"], [20.1, 38.9, 3, "31% H 1s, 22% C 2s"], [20.4, 36.5, 1, "28% H 1s, 23% C 2s"], [22.9, 38.1, 4, "48% C 2s, 31% H 1s"], [23.9, 14.4, 2, "87% Cl 3s"], [27.4, 46.9, 4, "44% N 2s, 26% C 2s"], [280.2, 435.5, 8, "99% C 1s", "DFT's"], [392.2, 601.4, 4, "100% N 1s", "DFT's"]], "BEB_cross_section_Å²": {"8 eV": 0.0287, "10 eV": 0.68, "12 eV": 1.84, "15 eV": 4.64, "20 eV": 10.4, "30 eV": 18.3, "50 eV": 24.3, "70 eV": 25.3, "100 eV": 24.2, "200 eV": 18.8, "500 eV": 10.8, "1000 eV": 6.5}, "its_peak": {"eV": 69, "Å²": 25.3}, "BEB_rate_coefficient_for_Maxwellian_electrons_m³_per_s": {"kT = 2 eV": 1e-15, "kT = 3 eV": 6.9e-15, "kT = 5 eV": 3.9e-14, "kT = 10 eV": 1.9e-13}, "agreement": "Its first level, at 7.75 eV, is 5% above ωB97M-V's vertical ionisation energy. Its peak is 14% above that on Hartree–Fock's levels, and its rate at kT = 3 eV is 30% above theirs."}, "in_ωB97M-V": {"dipole_moment_D": 3.27, "mean_polarisability_Å³": 22.1}, "atoms_in_ωB97X-D3(BJ)_Å": "Sn 0.000 0.000 0.000; Cl -1.217 -1.886 0.738; C 1.155 -0.212 2.822; N 1.008 0.643 1.657; C 2.152 1.515 1.457; H 1.207 0.411 3.735; H 2.075 -0.829 2.788; H 0.292 -0.884 2.920; H 3.110 0.964 1.369; H 2.030 2.123 0.545; H 2.250 2.213 2.309; C -2.592 1.079 -1.140; N -1.531 1.357 -0.189; C -1.216 2.769 -0.075; H -2.782 -0.004 -1.192; H -2.375 1.451 -2.161; H -3.524 1.566 -0.800; H -0.432 2.921 0.683; H -2.116 3.318 0.260; H -0.887 3.227 -1.028", "notes_on_the_results": {"doubts": ["In ωB97M-V, SnCl(NMe2)2⁺ at the neutral's structure is a mixture of spins (⟨S²⟩ is 0.69, against 0.00 for a pure singlet), and no energy is corrected for that."]}, "run_times": ["ωB97X-D3(BJ) relaxations of a neutral species, with its vibrations, and its single points in four functionals and with spin–orbit coupling, and its ions at that structure, its Hartree–Fock orbitals and its dipole in small fields, in PySCF (20 atoms): 2,181 s on 8 vCPUs (AMD EPYC).", "ωB97X-D3(BJ) single points of a neutral and its cation, with the neutral's Hartree–Fock orbitals and G0W0 levels, in PySCF (20 atoms): 364 s on 8 vCPUs (AMD EPYC)."]}